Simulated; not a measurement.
{"formula": "Ba8BiP4", "space_group": "C2/m", "property": "magnetic ground state among collinear orders", "method": {"name": "r²SCAN+rVV10", "program": "dft", "known_error": "On metals with no moment on V to Ni or in an f shell in our tests, it told rightly whether a magnet has a net moment or is an antiferromagnet in 4 of 7, gave moments to 7 of 18 that have no magnetic order, and made weak magnets' moments several times too large. Its competing phases and elements may have used any of our builds. Put on one zero, their energies agreed within 0.13 meV per atom in nine of ten, but about one magnetic run in fifty ended in another state."}, "notes": ["The values with spin–orbit coupling rest on a further run, with no atom moved and the spins started along c. All the others leave it out.", "The polarisation is averaged over about 0.1 eV."], "caution": "Some of these results are doubtful; see the notes after them.", "structure": {"cell": {"a": 16.263, "b": 9.306, "c": 11.328, "beta": 133.13}, "sites": [["Ba", "4i", 0.0037, 0, 0.3171], ["Ba", "4i", 0.4757, 0, 0.2842], ["Ba", "8j", 0.2337, 0.2296, 0.2961], ["Bi", "2a", 0, 0, 0], ["P", "4h", 0, 0.2602, 0.5], ["P", "4i", 0.2753, 0, 0.5478]], "relaxed_in": "r²SCAN+rVV10", "starting_structure": "a calculated one from the Alexandria database"}, "values": {"magnetic_order": "ferromagnetic", "kind_of_order_is_decided_in_this_method": false, "net_moment_μB_per_formula_unit": 0.89, "magnetisation_T": 0.017, "spin_polarisation_at_fermi_level_percent": 67, "with_spin_orbit": {"net_spin_moment_μB_per_formula_unit": 0.95}, "without_it_on_the_same_k_points": {"net_spin_moment_μB_per_formula_unit": 0.95}, "list_of_orders": [{"order": "parallel spins", "energy_meV_per_magnetic_atom": 0}, {"order": "no moments", "energy_meV_per_magnetic_atom": 7.7}]}, "ground_state": {"method": "r²SCAN+rVV10", "program": "dft", "energy_above_hull_meV_per_atom": 113}, "notes_on_the_results": {"notes": ["By their coarse meshes of k-points, the list's energies can be several meV off.", "The magnetic order is undecided, since no order with opposed spins was tried. The values are for parallel spins. The moment lies between the atoms. DFT often gives a metal weak moments that the real one lacks, so this one's may not be real.", "This is the lowest state found from two collinear starts. The list's distances and energies, per magnetic atom, are from rougher runs with fewer k-points, on the structure relaxed from parallel spins. With the two compared states relaxed and with the full k-points, the best other state lies 7.7 meV per magnetic atom higher. Most of the moment lies outside the spheres of the atoms that count as magnetic, so these energies aren't couplings between those atoms' spins. The atoms that count as magnetic here are half of the Ba, all of the Bi and all of the P.", "It isn't a half-metal: the minority spin has a gap of 0.50 eV, but the Fermi level lies 0.25 eV above it."]}}